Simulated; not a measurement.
{"formula": "La2ScGe2", "space_group": "P4/mbm", "property": "Bader charges", "method": {"name": "r²SCAN, with Bader's analysis of the density", "program": "our DFT code", "known_error": "In our tests on over 100 crystals, our DFT code's and VASP's mean charges of an element differed by 0.01 e in the median, and by about 0.3 e at most, in perchlorates, where our DFT code's match a calculation with all the electrons."}, "notes": ["A Bader charge is not an oxidation state: in a salt it's usually smaller, and in an alloy it also counts how the atoms share the space.", "Our own script averages the atoms' charges, and gives any maximum of the density on a bond between two like atoms of a non-metal or metalloid to those atoms.", "Electrons between the atoms, as in an electride, count as an atom's unless the density has a maximum there."], "caution": "The crystal's structure or ground state is in some doubt; see the notes after the results.", "structure": {"cell": {"a": 7.587, "c": 4.561}, "sites": [["La", "4g", 0.1754, 0.6754, 0], ["Sc", "2b", 0, 0, 0.5], ["Ge", "4h", 0.3756, 0.8756, 0.5]], "relaxed_in": "r²SCAN", "starting_structure": "a calculated one from the Alexandria database"}, "values": {"mean_charges_e": {"La": 1.23, "Sc": 0.87, "Ge": -1.67}, "mean_basin_volumes_Å3": {"La": 25.0, "Sc": 20.5, "Ge": 30.4}}, "ground_state": {"method": "r²SCAN", "program": "our DFT code", "energy_above_hull_meV_per_atom": 61, "magnetic_order": "ferromagnetic"}, "notes_on_the_results": {"notes": ["The remaining notes are on the crystal's structure and ground state.", "DFT often gives a metal weak moments that the real one lacks, so this one's may not be real."]}, "run_times": {"this_property": ["Our DFT code, r²SCAN single point with Bader charges (10 atoms, 350 k-points, spin-polarised): 52 s on 16 vCPUs (Intel Xeon)."]}}